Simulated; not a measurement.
{"formula": "Ag8GeS6", "space_group": "Pna2_1", "property": "the gap in a hybrid whose share of exact exchange follows the crystal's screening", "method": {"name": "a dielectric-dependent hybrid, starting from the crystal as relaxed in r²SCAN", "program": "dft", "run_in": "DD-r²SCANH with spin–orbit coupling", "in_general": "DD-r²SCANH is r²SCAN with a share 1/ε∞ of exact exchange at every range. Elements beyond Ni bring spin–orbit coupling, except beside some lanthanides. Zero-point motion, narrowing wide gaps by up to 1 eV, is omitted. Allowing for both, over 39 solids (Riemelmoser et al., 2026, Nat. Commun. 17, 8323) its mean error was 0.1 eV for gaps under 4.5 eV and 0.4 above. HSE06 rivals it only below 2 eV. The DFT code gives the permittivity and the levels, and our own scripts find the band edges among them.", "caveats": ["This hybrid has no fitted number, but its authors chose r²SCAN as its base by agreement with measured band gaps, and this crystal may have been among those compared."]}, "notes": ["The DFT code calculated the crystal as relaxed in r²SCAN, with no atom moved, in the dielectric-dependent hybrid DD-r²SCANH, which here is r²SCAN with 12.5% exact exchange at every range."], "values": {"band_gap_by_DD-r²SCANH_in_eV": 1.68, "excess_of_the_least_direct_gap_over_the_band_gap_by_DD-r²SCANH_in_eV": 0, "electronic_permittivity_by_r²SCAN": 7.97}, "structure": {"cell": {"a": 15.187, "b": 7.489, "c": 10.618}, "sites": [["Ag", "4a", 0.0137, 0.0175, 0], ["Ag", "4a", 0.059, 0.2337, 0.2236], ["Ag", "4a", 0.0683, 0.5725, 0.9048], ["Ag", "4a", 0.0911, 0.6064, 0.5825], ["Ag", "4a", 0.1324, 0.2698, 0.7582], ["Ag", "4a", 0.2234, 0.0057, 0.9714], ["Ag", "4a", 0.2305, 0.8765, 0.5755], ["Ag", "4a", 0.2407, 0.6353, 0.7945], ["Ge", "4a", 0.1234, 0.7317, 0.2372], ["S", "4a", 0.004, 0.7274, 0.1164], ["S", "4a", 0.1139, 0.8259, 0.7549], ["S", "4a", 0.1204, 0.2709, -0.0056], ["S", "4a", 0.1217, 0.4942, 0.3631], ["S", "4a", 0.1276, 0.9727, 0.3612], ["S", "4a", 0.2402, 0.7286, 0.1125]], "relaxed_in": "r²SCAN", "starting_structure": "a measured one from the Crystallography Open Database"}, "notes_on_the_results": {"notes": ["That share is the inverse of the electronic permittivity, which by perturbation theory in r²SCAN is 7.97, the mean of the principal values 7.69, 7.95 and 8.29.", "Band gap in DD-r²SCANH, with spin–orbit coupling: 1.68 eV, direct, at Γ. Without the coupling the band gap is 1.69 eV."]}, "run_times": {"this_calculation": ["r²SCAN DFPT permittivity and Born charges with their ground state (60 atoms, 24 k-points, 90-point k-mesh for the density and further k-points of its own for the field's response): 38 min on 32 vCPUs (Intel Xeon).", "r²SCAN-based global hybrid single point (60 atoms, 4 k-points): 11 min on 32 vCPUs (Intel Xeon).", "r²SCAN+SOC single point with band energies (60 atoms, 12 k-points, with a search for the band edges over many further k-points): 3.9 min on 16 vCPUs (AMD EPYC).", "r²SCAN-based global hybrid+SOC single point (60 atoms, 4 k-points): 3.1 h on 32 vCPUs (AMD EPYC).", "Together these used 127 vCPU-hours."]}}